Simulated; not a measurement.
{"formula": "NaLuP2S6", "space_group": "P-1", "property": "relaxed structure and formation energy", "method": {"name": "r²SCAN", "program": "dft", "known_error": "On compounds other than oxides and halides in our tests, it missed measured formation enthalpies by 0.06 eV per atom and volumes by 1.6% on average. Its competing phases and elements may have used any of our builds. Put on one zero, their energies agreed within 0.13 meV per atom in nine of ten, but about one magnetic run in fifty ended in another state."}, "notes": ["A learned potential took the relaxation's first steps, and DFT finished it. No distortion of lower symmetry was looked for, except any that an order of spins or orbitals brings, so the crystal may be unstable against one.", "The hull is built from a list of measured and predicted phases of these elements, in the same method. Most of those were relaxed by a learned potential and then loosely by DFT, which in a few left the potential's cell as it was.", "A label such as P1 counts that element's sites, in the structure's order.", "Our list of phases has no other structure of this formula, so none was compared.", "The gap in r²SCAN is typically 20 to 30% too narrow, by our tests."], "structure": {"cell": {"a": 6.841, "b": 7.044, "c": 9.27, "alpha": 86.76, "beta": 87.65, "gamma": 88.15}, "sites": [["Na", "2i", 0.0305, 0.1067, 0.2282], ["Lu", "2i", 0.4643, 0.6164, 0.2386], ["P", "2i", 0.1536, 0.5358, 0.5217], ["P", "2i", 0.4335, 0.8924, 0.9354], ["S", "2i", 0.1635, 0.526, 0.7405], ["S", "2i", 0.1996, 0.7968, 0.0564], ["S", "2i", 0.2049, 0.7918, 0.4233], ["S", "2i", 0.33, 0.3339, 0.4325], ["S", "2i", 0.355, 0.3197, 0.0582], ["S", "2i", 0.3758, 0.0248, 0.7438]], "relaxed_in": "r²SCAN", "before_relaxation": {"source": "a measured one from the Crystallography Open Database", "space_group": "P-1", "cell": {"a": 6.819, "b": 7.024, "c": 9.137, "alpha": 87.23, "beta": 87.63, "gamma": 88.29}, "sites": [["Na", "2i", 0.0322, 0.1025, 0.2326], ["Lu", "2i", 0.4711, 0.618, 0.2428], ["P", "2i", 0.1509, 0.5358, 0.5261], ["P", "2i", 0.4343, 0.8915, 0.9354], ["S", "2i", 0.1548, 0.5253, 0.7475], ["S", "2i", 0.2012, 0.7953, 0.0588], ["S", "2i", 0.2039, 0.792, 0.4291], ["S", "2i", 0.3328, 0.333, 0.4403], ["S", "2i", 0.3539, 0.3198, 0.0592], ["S", "2i", 0.3768, 0.0203, 0.7405]]}}, "values": {"formation_energy_eV_per_atom": -1.047, "energy_above_hull_meV_per_atom": 0, "cohesive_energy_eV_per_atom": 4.04, "band_gap_eV": 2.91, "gap_is_direct": false, "least_direct_gap_eV": 2.96, "density_g_per_cm3": 3.37, "volume_Å3_per_atom": 22.27, "magnetic_order": "none", "dimensions_of_bonding": 3, "is_polar": false, "nearest_neighbours_Å": {"P–S": 2.01, "Lu–S": 2.72, "Na–S": 2.89}, "neighbours": {"Na": "7 S at 2.89 to 3.35 Å [1 more S at 3.65 Å]", "Lu": "8 S (7 at 2.72 to 2.99 and 1 at 3.45 Å)", "P1 and P2": "3 S at 2.01 to 2.05 Å and 1 P at 2.22 to 2.24 Å", "S1, S3 and S6": "1 P at 2.01 to 2.03 Å, 1 Lu at 2.72 to 2.80 Å and 1 Na at 2.89 to 3.03 Å", "S2": "1 P at 2.03 Å, 1 Lu at 2.76 Å and 2 Na at 2.95 and 3.16 Å", "S4": "1 P at 2.02 Å, 2 Lu at 2.76 and 3.45 Å and 1 Na at 3.35 Å", "S5": "1 P at 2.05 Å, 2 Lu at 2.88 and 2.99 Å and 1 Na at 3.05 Å"}, "shortest_distances_of_other_pairs_Å": {"Lu–P": 3.34, "Na–P": 3.57}, "lowest_mixture_of_other_formulas": [{"formula": "LuPS4", "space_group": "P2_1/c", "share_of_atoms": 0.6, "formation_energy_eV_per_atom": -1.164, "structure_is_from": "the Materials Project"}, {"formula": "Na4P2S6", "space_group": "C2/m", "share_of_atoms": 0.3, "formation_energy_eV_per_atom": -1.012, "structure_is_from": "the Materials Project"}, {"formula": "PS", "space_group": "P2_1/c", "share_of_atoms": 0.1, "formation_energy_eV_per_atom": -0.194, "structure_is_by_analogy": true}], "energy_above_that_mixture_meV_per_atom": -26}, "measured": ["Measured at 298 K: a = 6.819 Å, b = 7.024 Å, c = 9.137 Å, α = 87.23°, β = 87.63° and γ = 88.29° (Schoop et al., Inorganic Chemistry, 2017; COD 4345435). The relaxed volume is 2.0% larger. In the measured cell, the relaxed fractional coordinates put every atom within 0.09 Å of its measured place.", "Measured: volume 21.83 Å³/atom (298 K, diffraction)."], "notes_on_the_results": {"notes": ["Through its 7 S, Na shares edges with 1 Na, 2 Lu and 1 P, and corners with 5 Lu and 5 P. Through its 8 S, Lu shares edges with 2 Na, 2 Lu and 3 P, and corners with 5 Na and 2 P. Through its 3 S, P1 shares edges with 2 Lu, and corners with 3 Na. Through its 3 S, P2 shares edges with 1 Na and 1 Lu, and corners with 2 Na and 2 Lu.", "The formation energy is relative to bcc Na, hcp Lu (ferromagnetic in r²SCAN, unlike the real metal; the moments lower that metal by about 25 meV per Lu atom), black P (measured enthalpies usually start from red P or else from white P, which lies higher) and orthorhombic S₈.", "The PS in the mixture lies 30 meV per atom below a measured form, which is in space group C2/c (COD 2106562).", "The relaxed crystal is itself among the listed phases, and the Materials Project or the COD lists a sample in its space group.", "No moments survive from a start with parallel spins.", "The band gap is indirect, from the zone-boundary point k = (0.5, 0.5, 0) to the zone-boundary point k = (0.5, 0, 0.5). The least direct gap lies at the zone-boundary point k = (0.5, 0.5, 0). Here k is in the reciprocal axes of the conventional cell."]}, "run_times": {"relaxation_and_ground_state": ["r²SCAN single point, 2 runs (20 atoms): 9 s (24 k-points, spin-polarised) and 13 s (96 k-points) on 16 vCPUs (AMD EPYC).", "r²SCAN relaxation (20 atoms, 24 k-points, 8 steps): 14 s on 16 vCPUs (AMD EPYC).", "r²SCAN single point with band energies, 2 runs (20 atoms, 24 k-points): 10 s (bands at 77 k-points) and 20 s (bands at 107 k-points) on 16 vCPUs (AMD EPYC).", "Together these used 18 vCPU-minutes."]}}